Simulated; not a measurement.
{"material": "amorphous P₀.₇Si₀.₃O₂.₃₅ on GaN", "family": "amorphous insulators on GaN and silicon carbide", "design": {"channel": "GaN", "host": "P", "guest": "Si", "share": 0.3, "nitrogen": 0}, "what": "one periodic stack of amorphous P₀.₇Si₀.₃O₂.₃₅ and GaN(0001), with two interfaces", "formula": "Ga120H18N120O89P24Si10", "method": "Quenched from the melt with the learned potential PET-MAD, and partly relaxed in r²SCAN with the channel's inner planes held. The barriers use this stack's line-up, HSE06 edges for the channel, and dielectric-dependent PBE0 edges for the vibrating glass. The channel is two mirrored halves, whose backs are capped with hydrogen and face each other across a gap.", "check_against_measurements": {"summary": "Barriers for holes were compared with 18 photoemission values from three groups, mostly of simple oxides on GaN. A change of insulator within one group's values was 0.63 eV off, against 1.03 eV for predicting no change, but among the metal oxides alone it was hardly better than predicting no change. Barriers for electrons failed the same check (1.6 eV off, no better than no change), and oxynitrides, the interface's own dipole and the other properties are unchecked.", "properties": {"barrier for holes": {"bar": "missed, with an error in a change of 0.63 eV, where 0.5 was allowed and predicting no change gives 1.03", "least_change_taken_as_resolved": "0.65 eV"}}, "failed": {"barrier for electrons": "an error in a change of 1.63 eV, against a bar of 0.50 and 1.60 for predicting no change"}}, "known_limit": "Against 12 measured cases on GaN and SiC, ten of this method's conduction edges were within about 0.8 eV, as often high as low. MgO's was about 3 eV too low, and that of an oxide of Al and Ti 1.5 eV too high. So a change in the barrier for electrons between insulators was no better than predicting none.", "caveats": ["By our own rule, a cell is partly crystallised if its cations' strongest Bragg peak is over half a perfect crystal's. Glassy ones have 0.15 to 0.4 of it, and some lie between.", "The hybrid's gaps of these glasses can miss those of real films by about 2 eV either way. Silica's is 9.9 eV against a measured 8.9 (Afanas'ev and Stesmans, 2000), and MgO's barriers on GaN are 2.3 eV for holes and 0.1 for electrons, against a measured 1.2 and 2.8 (Supardan and colleagues, 2019)."], "quench_ps": 13.8, "partly_crystallised": false, "strongest_bragg_peak_of_the_cations": 0.19, "barriers_ev": {"electrons": 4.738, "holes": 1.813}, "r2scan_gap_at_one_k_point_ev": 1.145, "largest_force_left_ev_angstrom": 0.108, "structure_from_learned_potential": {"lattice_angstrom": [[9.567, 5.524, 0.0], [-9.567, 5.524, 0.0], [0.0, 0.0, 50.322]], "sites_fractional": [["Ga", 0.0003, 0.5003, 0.5568], ["Ga", 0.1619, 0.8292, 0.5555], ["Ga", 0.998, 0.998, 0.5577], ["Ga", 0.168, 0.3303, 0.5564], ["Ga", 0.3289, 0.6614, 0.5576], ["Ga", 0.3305, 0.1647, 0.5555], ["Ga", 0.4948, 0.501, 0.5578], ["Ga", 0.6716, 0.8325, 0.5575], ["Ga", 0.494, 0.0006, 0.5582], ["Ga", 0.6639, 0.3374, 0.558], ["Ga", 0.8341, 0.6653, 0.5573], ["Ga", 0.8321, 0.1652, 0.5582], ["N", 0.1673, 0.6648, 0.5437], ["N", 0.329, 0.9974, 0.5442], ["N", 0.1648, 0.1624, 0.5433], ["N", 0.3304, 0.4983, 0.5436], ["N", 0.5005, 0.8338, 0.5473], ["N", 0.4953, 0.3335, 0.545], ["N", 0.6662, 0.6628, 0.5449], ["N", 0.8335, 0.0016, 0.5446], ["N", 0.6637, 0.1673, 0.5464], ["N", 0.8318, 0.4975, 0.5443], ["N", 0.9966, 0.8328, 0.5441], ["N", 0.9994, 0.3322, 0.5458], ["Ga", 0.1669, 0.666, 0.5055], ["Ga", 0.3327, 0.9996, 0.5055], ["Ga", 0.1661, 0.1658, 0.5053], ["Ga", 0.3331, 0.4997, 0.5056], ["Ga", 0.5001, 0.8333, 0.5068], ["Ga", 0.4996, 0.334, 0.506], ["Ga", 0.6669, 0.6658, 0.5061], ["Ga", 0.834, 0.0005, 0.506], ["Ga", 0.6666, 0.1671, 0.5066], ["Ga", 0.8332, 0.4999, 0.5059], ["Ga", 0.9992, 0.8336, 0.5057], ["Ga", 0.0, 0.3333, 0.5063], ["N", 0.0, 0.5, 0.4932], ["N", 0.1667, 0.8333, 0.4932], ["N", 0.0, 0.0, 0.4932], ["N", 0.1667, 0.3333, 0.4932], ["N", 0.3333, 0.6667, 0.4932], ["N", 0.3333, 0.1667, 0.4932], ["N", 0.5, 0.5, 0.4932], ["N", 0.6667, 0.8333, 0.4932], ["N", 0.5, 0.0, 0.4932], ["N", 0.6667, 0.3333, 0.4932], ["N", 0.8333, 0.6667, 0.4932], ["N", 0.8333, 0.1667, 0.4932], ["Ga", 0.0, 0.5, 0.4543], ["Ga", 0.1667, 0.8333, 0.4543], ["Ga", 0.0, 0.0, 0.4543], ["Ga", 0.1667, 0.3333, 0.4543], ["Ga", 0.3333, 0.6667, 0.4543], ["Ga", 0.3333, 0.1667, 0.4543], ["Ga", 0.5, 0.5, 0.4543], ["Ga", 0.6667, 0.8333, 0.4543], ["Ga", 0.5, 0.0, 0.4543], ["Ga", 0.6667, 0.3333, 0.4543], ["Ga", 0.8333, 0.6667, 0.4543], ["Ga", 0.8333, 0.1667, 0.4543], ["N", 0.1667, 0.6667, 0.4416], ["N", 0.3333, 1.0, 0.4416], ["N", 0.1667, 0.1667, 0.4416], ["N", 0.3333, 0.5, 0.4416], ["N", 0.5, 0.8333, 0.4416], ["N", 0.5, 0.3333, 0.4416], ["N", 0.6667, 0.6667, 0.4416], ["N", 0.8333, 1.0, 0.4416], ["N", 0.6667, 0.1667, 0.4416], ["N", 0.8333, 0.5, 0.4416], ["N", 0.0, 0.8333, 0.4416], ["N", 1.0, 0.3333, 0.4416], ["Ga", 0.1667, 0.6667, 0.4027], ["Ga", 0.3333, 1.0, 0.4027], ["Ga", 0.1667, 0.1667, 0.4027], ["Ga", 0.3333, 0.5, 0.4027], ["Ga", 0.5, 0.8333, 0.4027], ["Ga", 0.5, 0.3333, 0.4027], ["Ga", 0.6667, 0.6667, 0.4027], ["Ga", 0.8333, 1.0, 0.4027], ["Ga", 0.6667, 0.1667, 0.4027], ["Ga", 0.8333, 0.5, 0.4027], ["Ga", 0.0, 0.8333, 0.4027], ["Ga", 1.0, 0.3333, 0.4027], ["N", 0.0, 0.5, 0.39], ["N", 0.1667, 0.8333, 0.39], ["N", 0.0, 0.0, 0.39], ["N", 0.1667, 0.3333, 0.39], ["N", 0.3333, 0.6667, 0.39], ["N", 0.3333, 0.1667, 0.39], ["N", 0.5, 0.5, 0.39], ["N", 0.6667, 0.8333, 0.39], ["N", 0.5, 0.0, 0.39], ["N", 0.6667, 0.3333, 0.39], ["N", 0.8333, 0.6667, 0.39], ["N", 0.8333, 0.1667, 0.39], ["Ga", 0.0, 0.5, 0.3511], ["Ga", 0.1667, 0.8333, 0.3511], ["Ga", 0.0, 0.0, 0.3511], ["Ga", 0.1667, 0.3333, 0.3511], ["Ga", 0.3333, 0.6667, 0.3511], ["Ga", 0.3333, 0.1667, 0.3511], ["Ga", 0.5, 0.5, 0.3511], ["Ga", 0.6667, 0.8333, 0.3511], ["Ga", 0.5, 0.0, 0.3511], ["Ga", 0.6667, 0.3333, 0.3511], ["Ga", 0.8333, 0.6667, 0.3511], ["Ga", 0.8333, 0.1667, 0.3511], ["N", 0.1667, 0.6667, 0.3384], ["N", 0.3333, 1.0, 0.3384], ["N", 0.1667, 0.1667, 0.3384], ["N", 0.3333, 0.5, 0.3384], ["N", 0.5, 0.8333, 0.3384], ["N", 0.5, 0.3333, 0.3384], ["N", 0.6667, 0.6667, 0.3384], ["N", 0.8333, 1.0, 0.3384], ["N", 0.6667, 0.1667, 0.3384], ["N", 0.8333, 0.5, 0.3384], ["N", 0.0, 0.8333, 0.3384], ["N", 1.0, 0.3333, 0.3384], ["H", 0.3333, 1.0, 0.3181], ["H", 0.1667, 0.1667, 0.3181], ["H", 0.3333, 0.5, 0.3181], ["H", 0.5, 0.8333, 0.3181], ["H", 0.6667, 0.6667, 0.3181], ["H", 0.6667, 0.1667, 0.3181], ["H", 0.8333, 0.5, 0.3181], ["H", 0.0, 0.8333, 0.3181], ["H", 1.0, 0.3333, 0.3181], ["Ga", 0.0018, 0.4973, 0.0022], ["Ga", 0.1674, 0.8311, 0.9991], ["Ga", 0.9987, 0.9982, 0.0018], ["Ga", 0.1715, 0.3282, 0.0012], ["Ga", 0.3394, 0.6686, 0.9983], ["Ga", 0.3268, 0.1584, 0.0042], ["Ga", 0.5028, 0.4988, 0.9989], ["Ga", 0.6668, 0.8348, 0.0007], ["Ga", 0.4981, 0.001, 1.0], ["Ga", 0.6629, 0.3276, 0.9987], ["Ga", 0.8341, 0.6626, 0.9993], ["Ga", 0.8356, 0.1656, 0.9997], ["N", 0.1712, 0.6655, 0.0125], ["N", 0.3309, 0.9922, 0.014], ["N", 0.1625, 0.1629, 0.0159], ["N", 0.3364, 0.4997, 0.0117], ["N", 0.4997, 0.8361, 0.0129], ["N", 0.4978, 0.3288, 0.0123], ["N", 0.6699, 0.6669, 0.0122], ["N", 0.8335, 0.0007, 0.013], ["N", 0.6687, 0.1649, 0.012], ["N", 0.829, 0.4933, 0.0124], ["N", 0.0, 0.8307, 0.0122], ["N", 0.0035, 0.3305, 0.0122], ["Ga", 0.1687, 0.6675, 0.0513], ["Ga", 0.3328, 0.9977, 0.0522], ["Ga", 0.1657, 0.1663, 0.0532], ["Ga", 0.3343, 0.5007, 0.051], ["Ga", 0.4995, 0.8337, 0.0514], ["Ga", 0.5005, 0.3336, 0.0515], ["Ga", 0.6675, 0.6669, 0.0512], ["Ga", 0.8333, 0.0002, 0.0517], ["Ga", 0.6668, 0.1663, 0.0512], ["Ga", 0.832, 0.499, 0.0514], ["Ga", 0.0005, 0.8329, 0.0513], ["Ga", 0.0006, 0.3325, 0.0516], ["N", 0.0, 0.5, 0.0643], ["N", 0.1667, 0.8333, 0.0643], ["N", 0.0, 0.0, 0.0643], ["N", 0.1667, 0.3333, 0.0643], ["N", 0.3333, 0.6667, 0.0643], ["N", 0.3333, 0.1667, 0.0643], ["N", 0.5, 0.5, 0.0643], ["N", 0.6667, 0.8333, 0.0643], ["N", 0.5, 0.0, 0.0643], ["N", 0.6667, 0.3333, 0.0643], ["N", 0.8333, 0.6667, 0.0643], ["N", 0.8333, 0.1667, 0.0643], ["Ga", 0.0, 0.5, 0.1032], ["Ga", 0.1667, 0.8333, 0.1032], ["Ga", 0.0, 0.0, 0.1032], ["Ga", 0.1667, 0.3333, 0.1032], ["Ga", 0.3333, 0.6667, 0.1032], ["Ga", 0.3333, 0.1667, 0.1032], ["Ga", 0.5, 0.5, 0.1032], ["Ga", 0.6667, 0.8333, 0.1032], ["Ga", 0.5, 0.0, 0.1032], ["Ga", 0.6667, 0.3333, 0.1032], ["Ga", 0.8333, 0.6667, 0.1032], ["Ga", 0.8333, 0.1667, 0.1032], ["N", 0.1667, 0.6667, 0.1159], ["N", 0.3333, 1.0, 0.1159], ["N", 0.1667, 0.1667, 0.1159], ["N", 0.3333, 0.5, 0.1159], ["N", 0.5, 0.8333, 0.1159], ["N", 0.5, 0.3333, 0.1159], ["N", 0.6667, 0.6667, 0.1159], ["N", 0.8333, 1.0, 0.1159], ["N", 0.6667, 0.1667, 0.1159], ["N", 0.8333, 0.5, 0.1159], ["N", 0.0, 0.8333, 0.1159], ["N", 1.0, 0.3333, 0.1159], ["Ga", 0.1667, 0.6667, 0.1548], ["Ga", 0.3333, 1.0, 0.1548], ["Ga", 0.1667, 0.1667, 0.1548], ["Ga", 0.3333, 0.5, 0.1548], ["Ga", 0.5, 0.8333, 0.1548], ["Ga", 0.5, 0.3333, 0.1548], ["Ga", 0.6667, 0.6667, 0.1548], ["Ga", 0.8333, 1.0, 0.1548], ["Ga", 0.6667, 0.1667, 0.1548], ["Ga", 0.8333, 0.5, 0.1548], ["Ga", 0.0, 0.8333, 0.1548], ["Ga", 1.0, 0.3333, 0.1548], ["N", 0.0, 0.5, 0.1676], ["N", 0.1667, 0.8333, 0.1676], ["N", 0.0, 0.0, 0.1676], ["N", 0.1667, 0.3333, 0.1676], ["N", 0.3333, 0.6667, 0.1676], ["N", 0.3333, 0.1667, 0.1676], ["N", 0.5, 0.5, 0.1676], ["N", 0.6667, 0.8333, 0.1676], ["N", 0.5, 0.0, 0.1676], ["N", 0.6667, 0.3333, 0.1676], ["N", 0.8333, 0.6667, 0.1676], ["N", 0.8333, 0.1667, 0.1676], ["Ga", 0.0, 0.5, 0.2064], ["Ga", 0.1667, 0.8333, 0.2064], ["Ga", 0.0, 0.0, 0.2064], ["Ga", 0.1667, 0.3333, 0.2064], ["Ga", 0.3333, 0.6667, 0.2064], ["Ga", 0.3333, 0.1667, 0.2064], ["Ga", 0.5, 0.5, 0.2064], ["Ga", 0.6667, 0.8333, 0.2064], ["Ga", 0.5, 0.0, 0.2064], ["Ga", 0.6667, 0.3333, 0.2064], ["Ga", 0.8333, 0.6667, 0.2064], ["Ga", 0.8333, 0.1667, 0.2064], ["N", 0.1667, 0.6667, 0.2192], ["N", 0.3333, 1.0, 0.2192], ["N", 0.1667, 0.1667, 0.2192], ["N", 0.3333, 0.5, 0.2192], ["N", 0.5, 0.8333, 0.2192], ["N", 0.5, 0.3333, 0.2192], ["N", 0.6667, 0.6667, 0.2192], ["N", 0.8333, 1.0, 0.2192], ["N", 0.6667, 0.1667, 0.2192], ["N", 0.8333, 0.5, 0.2192], ["N", 0.0, 0.8333, 0.2192], ["N", 1.0, 0.3333, 0.2192], ["H", 0.3333, 1.0, 0.2394], ["H", 0.1667, 0.1667, 0.2394], ["H", 0.3333, 0.5, 0.2394], ["H", 0.5, 0.8333, 0.2394], ["H", 0.6667, 0.6667, 0.2394], ["H", 0.6667, 0.1667, 0.2394], ["H", 0.8333, 0.5, 0.2394], ["H", 0.0, 0.8333, 0.2394], ["H", 1.0, 0.3333, 0.2394], ["O", 0.43, 0.1455, 0.7165], ["O", 0.1046, 0.3249, 0.7229], ["P", 0.3495, 0.7195, 0.8603], ["P", 0.5573, 0.841, 0.7014], ["O", 0.1995, 0.2878, 0.9661], ["O", 0.5007, 0.1847, 0.6299], ["O", 0.6011, 0.0023, 0.8803], ["O", 0.6624, 0.8601, 0.9655], ["O", 0.7384, 0.837, 0.5911], ["P", 0.0059, 0.6454, 0.9544], ["O", 0.7704, 0.8804, 0.6437], ["O", 0.3666, 0.1963, 0.8847], ["O", 0.1843, 0.1357, 0.9273], ["O", 0.5978, 0.5748, 0.6757], ["O", 0.1608, 0.9866, 0.8643], ["Si", 0.3303, 0.2563, 0.9118], ["O", 0.8775, 0.6528, 0.9633], ["O", 0.1539, 0.1739, 0.637], ["O", 0.4079, 0.7407, 0.8337], ["O", 0.0027, 0.747, 0.7858], ["P", 0.527, 0.1653, 0.9463], ["O", 0.3302, 0.4907, 0.6345], ["P", 0.0149, 0.8899, 0.7264], ["O", 0.6807, 0.5171, 0.9207], ["O", 0.4288, 0.2025, 0.9328], ["O", 0.0008, 0.5271, 0.5935], ["O", 0.0068, 0.0328, 0.9648], ["O", 0.1423, 0.7904, 0.5914], ["O", 0.8582, 0.3321, 0.9211], ["O", 0.5091, 0.9261, 0.714], ["O", 0.0728, 0.7523, 0.8651], ["O", 0.3851, 0.6771, 0.8852], ["O", 0.1542, 0.624, 0.7899], ["Si", 0.6769, 0.7738, 0.6191], ["O", 0.2787, 0.2511, 0.7346], ["O", 0.6952, 0.6435, 0.6295], ["O", 0.4663, 0.0353, 0.9643], ["Si", 0.4934, 0.607, 0.6932], ["P", 0.1835, 0.5846, 0.7615], ["O", 0.0024, 0.6183, 0.9237], ["P", 0.2275, 0.8981, 0.8519], ["O", 0.3132, 0.1468, 0.5962], ["Si", 0.9765, 0.4797, 0.9073], ["O", 0.0362, 0.0204, 0.5935], ["O", 0.3666, 0.467, 0.7031], ["O", 0.0184, 0.2352, 0.9247], ["P", 0.0748, 0.2281, 0.6538], ["O", 0.8298, 0.1542, 0.5946], ["P", 0.6119, 0.009, 0.9088], ["O", 0.5852, 0.7299, 0.7162], ["O", 0.2244, 0.3113, 0.8943], ["O", 0.5649, 0.6643, 0.9291], ["P", 0.039, 0.6054, 0.8568], ["O", 0.0313, 0.4678, 0.7502], ["O", 0.3845, 0.6823, 0.963], ["P", 0.8727, 0.2084, 0.9329], ["P", 0.9968, 0.6368, 0.6651], ["P", 0.7906, 0.9998, 0.6614], ["O", 0.0014, 0.2825, 0.6354], ["P", 0.3795, 0.0613, 0.6144], ["O", 0.152, 0.3249, 0.6759], ["P", 0.5669, 0.5248, 0.9339], ["O", 0.8522, 0.199, 0.9624], ["O", 0.6467, 0.4229, 0.6472], ["O", 0.5914, 0.1297, 0.9216], ["O", 0.9321, 0.5016, 0.877], ["O", 0.4545, 0.0197, 0.5937], ["P", 0.9049, 0.7374, 0.7623], ["P", 0.2969, 0.1401, 0.7181], ["P", 0.071, 0.3431, 0.7522], ["O", 0.9566, 0.49, 0.6681], ["O", 0.1169, 0.4664, 0.9055], ["Si", 0.2283, 0.3113, 0.7067], ["O", 0.747, 0.0904, 0.6458], ["O", 0.0057, 0.5152, 0.9657], ["O", 0.9758, 0.5831, 0.8283], ["O", 0.5159, 0.734, 0.6219], ["O", 0.1762, 0.9863, 0.7286], ["Si", 0.8417, 0.2154, 0.6232], ["O", 0.7721, 0.0686, 0.919], ["O", 0.1913, 0.8385, 0.8225], ["O", 0.8802, 0.6687, 0.5931], ["O", 0.7596, 0.6339, 0.766], ["O", 0.1924, 0.301, 0.5912], ["O", 0.2336, 0.1736, 0.6923], ["O", 0.8428, 0.6439, 0.6679], ["O", 0.9796, 0.2181, 0.7669], ["O", 0.6411, 0.2891, 0.962], ["O", 0.4185, 0.4144, 0.9231], ["Si", 0.6435, 0.3268, 0.6221], ["O", 0.9491, 0.0901, 0.6677], ["P", 0.0916, 0.3166, 0.8958], ["O", 0.2515, 0.0896, 0.9711], ["O", 0.1693, 0.5926, 0.8552], ["P", 0.7, 0.5736, 0.6554], ["O", 0.0176, 0.6783, 0.633], ["O", 0.9833, 0.7346, 0.735], ["O", 0.7818, 0.3173, 0.6264], ["O", 0.5584, 0.5033, 0.9647], ["O", 0.3621, 0.0566, 0.8438], ["P", 0.0107, 0.6654, 0.6028], ["P", 0.2955, 0.1422, 0.8568], ["O", 0.7136, 0.9499, 0.6876], ["Si", 0.1673, 0.1592, 0.6043], ["O", 0.1384, 0.7809, 0.9624], ["P", 0.1589, 0.1376, 0.9572], ["O", 0.271, 0.9628, 0.6319], ["O", 0.2751, 0.7022, 0.7449], ["O", 0.9878, 0.2604, 0.8746], ["O", 0.6391, 0.3738, 0.5926], ["O", 0.271, 0.2352, 0.8405], ["O", 0.318, 0.85, 0.8673], ["O", 0.4841, 0.5398, 0.5931], ["O", 0.9434, 0.9053, 0.7036], ["O", 0.219, 0.4605, 0.7658], ["P", 0.3951, 0.5816, 0.6114], ["O", 0.3037, 0.6177, 0.5935], ["Si", 0.0829, 0.6984, 0.8058], ["Si", 0.5293, 0.7659, 0.9467], ["O", 0.4725, 0.7314, 0.6783], ["O", 0.5239, 0.8779, 0.9256], ["O", 0.9508, 0.8973, 0.7555], ["O", 0.0969, 0.7591, 0.6801]]}, "structure_after_r2scan": {"lattice_angstrom": [[9.567, 5.524, 0.0], [-9.567, 5.524, 0.0], [0.0, 0.0, 50.322]], "sites_fractional": [["Ga", 0.0017, 0.5013, 0.5569], ["Ga", 0.1632, 0.83, 0.556], ["Ga", 1.0, 0.0002, 0.5581], ["Ga", 0.1697, 0.3319, 0.5563], ["Ga", 0.3321, 0.6639, 0.5579], ["Ga", 0.3318, 0.1663, 0.5557], ["Ga", 0.4973, 0.5029, 0.5582], ["Ga", 0.6739, 0.8344, 0.5578], ["Ga", 0.4953, 0.0018, 0.5583], ["Ga", 0.6651, 0.3384, 0.5579], ["Ga", 0.8354, 0.6662, 0.5568], ["Ga", 0.8333, 0.1681, 0.5588], ["N", 0.1694, 0.6662, 0.5439], ["N", 0.3298, 0.9986, 0.5444], ["N", 0.1665, 0.1638, 0.5433], ["N", 0.3329, 0.5006, 0.5439], ["N", 0.503, 0.8361, 0.5471], ["N", 0.4965, 0.3351, 0.545], ["N", 0.6679, 0.6649, 0.5448], ["N", 0.8358, 0.0047, 0.545], ["N", 0.6646, 0.1684, 0.5464], ["N", 0.8334, 0.4981, 0.5441], ["N", 0.9989, 0.835, 0.5442], ["N", 0.0009, 0.3335, 0.5458], ["Ga", 0.1673, 0.6662, 0.5057], ["Ga", 0.3327, 0.9997, 0.5057], ["Ga", 0.1663, 0.1659, 0.5054], ["Ga", 0.3335, 0.5001, 0.5058], ["Ga", 0.5005, 0.8337, 0.5069], ["Ga", 0.4996, 0.3342, 0.5061], ["Ga", 0.6669, 0.6661, 0.5062], ["Ga", 0.8343, 0.0011, 0.5063], ["Ga", 0.6667, 0.1672, 0.5068], ["Ga", 0.8333, 0.4998, 0.5058], ["Ga", 0.9997, 0.8341, 0.5059], ["Ga", 0.0001, 0.3333, 0.5064], ["N", 0.0, 0.5, 0.4932], ["N", 0.1667, 0.8333, 0.4932], ["N", 0.0, 0.0, 0.4932], ["N", 0.1667, 0.3333, 0.4932], ["N", 0.3333, 0.6667, 0.4932], ["N", 0.3333, 0.1667, 0.4932], ["N", 0.5, 0.5, 0.4932], ["N", 0.6667, 0.8333, 0.4932], ["N", 0.5, 0.0, 0.4932], ["N", 0.6667, 0.3333, 0.4932], ["N", 0.8333, 0.6667, 0.4932], ["N", 0.8333, 0.1667, 0.4932], ["Ga", 0.0, 0.5, 0.4543], ["Ga", 0.1667, 0.8333, 0.4543], ["Ga", 0.0, 0.0, 0.4543], ["Ga", 0.1667, 0.3333, 0.4543], ["Ga", 0.3333, 0.6667, 0.4543], ["Ga", 0.3333, 0.1667, 0.4543], ["Ga", 0.5, 0.5, 0.4543], ["Ga", 0.6667, 0.8333, 0.4543], ["Ga", 0.5, 0.0, 0.4543], ["Ga", 0.6667, 0.3333, 0.4543], ["Ga", 0.8333, 0.6667, 0.4543], ["Ga", 0.8333, 0.1667, 0.4543], ["N", 0.1667, 0.6667, 0.4416], ["N", 0.3333, 1.0, 0.4416], ["N", 0.1667, 0.1667, 0.4416], ["N", 0.3333, 0.5, 0.4416], ["N", 0.5, 0.8333, 0.4416], ["N", 0.5, 0.3333, 0.4416], ["N", 0.6667, 0.6667, 0.4416], ["N", 0.8333, 1.0, 0.4416], ["N", 0.6667, 0.1667, 0.4416], ["N", 0.8333, 0.5, 0.4416], ["N", 0.0, 0.8333, 0.4416], ["N", 1.0, 0.3333, 0.4416], ["Ga", 0.1667, 0.6667, 0.4027], ["Ga", 0.3333, 1.0, 0.4027], ["Ga", 0.1667, 0.1667, 0.4027], ["Ga", 0.3333, 0.5, 0.4027], ["Ga", 0.5, 0.8333, 0.4027], ["Ga", 0.5, 0.3333, 0.4027], ["Ga", 0.6667, 0.6667, 0.4027], ["Ga", 0.8333, 1.0, 0.4027], ["Ga", 0.6667, 0.1667, 0.4027], ["Ga", 0.8333, 0.5, 0.4027], ["Ga", 0.0, 0.8333, 0.4027], ["Ga", 1.0, 0.3333, 0.4027], ["N", 0.0, 0.5, 0.39], ["N", 0.1667, 0.8333, 0.39], ["N", 0.0, 0.0, 0.39], ["N", 0.1667, 0.3333, 0.39], ["N", 0.3333, 0.6667, 0.39], ["N", 0.3333, 0.1667, 0.39], ["N", 0.5, 0.5, 0.39], ["N", 0.6667, 0.8333, 0.39], ["N", 0.5, 0.0, 0.39], ["N", 0.6667, 0.3333, 0.39], ["N", 0.8333, 0.6667, 0.39], ["N", 0.8333, 0.1667, 0.39], ["Ga", 0.0, 0.5, 0.3511], ["Ga", 0.1667, 0.8333, 0.3511], ["Ga", 0.0, 0.0, 0.3511], ["Ga", 0.1667, 0.3333, 0.3511], ["Ga", 0.3333, 0.6667, 0.3511], ["Ga", 0.3333, 0.1667, 0.3511], ["Ga", 0.5, 0.5, 0.3511], ["Ga", 0.6667, 0.8333, 0.3511], ["Ga", 0.5, 0.0, 0.3511], ["Ga", 0.6667, 0.3333, 0.3511], ["Ga", 0.8333, 0.6667, 0.3511], ["Ga", 0.8333, 0.1667, 0.3511], ["N", 0.1667, 0.6667, 0.3384], ["N", 0.3333, 1.0, 0.3384], ["N", 0.1667, 0.1667, 0.3384], ["N", 0.3333, 0.5, 0.3384], ["N", 0.5, 0.8333, 0.3384], ["N", 0.5, 0.3333, 0.3384], ["N", 0.6667, 0.6667, 0.3384], ["N", 0.8333, 1.0, 0.3384], ["N", 0.6667, 0.1667, 0.3384], ["N", 0.8333, 0.5, 0.3384], ["N", 0.0, 0.8333, 0.3384], ["N", 1.0, 0.3333, 0.3384], ["H", 0.3333, 1.0, 0.3181], ["H", 0.1667, 0.1667, 0.3181], ["H", 0.3333, 0.5, 0.3181], ["H", 0.5, 0.8333, 0.3181], ["H", 0.6667, 0.6667, 0.3181], ["H", 0.6667, 0.1667, 0.3181], ["H", 0.8333, 0.5, 0.3181], ["H", 0.0, 0.8333, 0.3181], ["H", 1.0, 0.3333, 0.3181], ["Ga", 0.002, 0.4993, 0.002], ["Ga", 0.1673, 0.833, 0.999], ["Ga", 0.999, 0.0005, 0.0015], ["Ga", 0.1721, 0.3308, 0.0011], ["Ga", 0.3396, 0.6714, 0.9982], ["Ga", 0.3269, 0.1601, 0.0039], ["Ga", 0.5031, 0.5009, 0.9988], ["Ga", 0.6663, 0.8371, 0.0003], ["Ga", 0.4987, 0.0038, 0.9996], ["Ga", 0.664, 0.33, 0.9985], ["Ga", 0.8345, 0.6648, 0.9994], ["Ga", 0.8358, 0.1678, 0.9994], ["N", 0.1713, 0.6675, 0.0126], ["N", 0.3311, 0.9942, 0.0138], ["N", 0.163, 0.1649, 0.0158], ["N", 0.337, 0.5023, 0.0116], ["N", 0.4999, 0.8386, 0.013], ["N", 0.4983, 0.3308, 0.0121], ["N", 0.6702, 0.6694, 0.012], ["N", 0.8338, 0.0027, 0.0128], ["N", 0.6693, 0.1671, 0.012], ["N", 0.8296, 0.4954, 0.0125], ["N", 0.0005, 0.8332, 0.0122], ["N", 0.0037, 0.3326, 0.0122], ["Ga", 0.1687, 0.6678, 0.0512], ["Ga", 0.3328, 0.9979, 0.0521], ["Ga", 0.1657, 0.1665, 0.0531], ["Ga", 0.3343, 0.501, 0.0509], ["Ga", 0.4994, 0.8342, 0.0513], ["Ga", 0.5005, 0.3338, 0.0513], ["Ga", 0.6676, 0.6673, 0.0511], ["Ga", 0.8332, 0.0005, 0.0515], ["Ga", 0.6668, 0.1665, 0.0511], ["Ga", 0.832, 0.4991, 0.0514], ["Ga", 0.0005, 0.8333, 0.0513], ["Ga", 0.0006, 0.3328, 0.0515], ["N", 0.0, 0.5, 0.0643], ["N", 0.1667, 0.8333, 0.0643], ["N", 0.0, 0.0, 0.0643], ["N", 0.1667, 0.3333, 0.0643], ["N", 0.3333, 0.6667, 0.0643], ["N", 0.3333, 0.1667, 0.0643], ["N", 0.5, 0.5, 0.0643], ["N", 0.6667, 0.8333, 0.0643], ["N", 0.5, 0.0, 0.0643], ["N", 0.6667, 0.3333, 0.0643], ["N", 0.8333, 0.6667, 0.0643], ["N", 0.8333, 0.1667, 0.0643], ["Ga", 0.0, 0.5, 0.1032], ["Ga", 0.1667, 0.8333, 0.1032], ["Ga", 0.0, 0.0, 0.1032], ["Ga", 0.1667, 0.3333, 0.1032], ["Ga", 0.3333, 0.6667, 0.1032], ["Ga", 0.3333, 0.1667, 0.1032], ["Ga", 0.5, 0.5, 0.1032], ["Ga", 0.6667, 0.8333, 0.1032], ["Ga", 0.5, 0.0, 0.1032], ["Ga", 0.6667, 0.3333, 0.1032], ["Ga", 0.8333, 0.6667, 0.1032], ["Ga", 0.8333, 0.1667, 0.1032], ["N", 0.1667, 0.6667, 0.1159], ["N", 0.3333, 1.0, 0.1159], ["N", 0.1667, 0.1667, 0.1159], ["N", 0.3333, 0.5, 0.1159], ["N", 0.5, 0.8333, 0.1159], ["N", 0.5, 0.3333, 0.1159], ["N", 0.6667, 0.6667, 0.1159], ["N", 0.8333, 1.0, 0.1159], ["N", 0.6667, 0.1667, 0.1159], ["N", 0.8333, 0.5, 0.1159], ["N", 0.0, 0.8333, 0.1159], ["N", 1.0, 0.3333, 0.1159], ["Ga", 0.1667, 0.6667, 0.1548], ["Ga", 0.3333, 1.0, 0.1548], ["Ga", 0.1667, 0.1667, 0.1548], ["Ga", 0.3333, 0.5, 0.1548], ["Ga", 0.5, 0.8333, 0.1548], ["Ga", 0.5, 0.3333, 0.1548], ["Ga", 0.6667, 0.6667, 0.1548], ["Ga", 0.8333, 1.0, 0.1548], ["Ga", 0.6667, 0.1667, 0.1548], ["Ga", 0.8333, 0.5, 0.1548], ["Ga", 0.0, 0.8333, 0.1548], ["Ga", 1.0, 0.3333, 0.1548], ["N", 0.0, 0.5, 0.1676], ["N", 0.1667, 0.8333, 0.1676], ["N", 0.0, 0.0, 0.1676], ["N", 0.1667, 0.3333, 0.1676], ["N", 0.3333, 0.6667, 0.1676], ["N", 0.3333, 0.1667, 0.1676], ["N", 0.5, 0.5, 0.1676], ["N", 0.6667, 0.8333, 0.1676], ["N", 0.5, 0.0, 0.1676], ["N", 0.6667, 0.3333, 0.1676], ["N", 0.8333, 0.6667, 0.1676], ["N", 0.8333, 0.1667, 0.1676], ["Ga", 0.0, 0.5, 0.2064], ["Ga", 0.1667, 0.8333, 0.2064], ["Ga", 0.0, 0.0, 0.2064], ["Ga", 0.1667, 0.3333, 0.2064], ["Ga", 0.3333, 0.6667, 0.2064], ["Ga", 0.3333, 0.1667, 0.2064], ["Ga", 0.5, 0.5, 0.2064], ["Ga", 0.6667, 0.8333, 0.2064], ["Ga", 0.5, 0.0, 0.2064], ["Ga", 0.6667, 0.3333, 0.2064], ["Ga", 0.8333, 0.6667, 0.2064], ["Ga", 0.8333, 0.1667, 0.2064], ["N", 0.1667, 0.6667, 0.2192], ["N", 0.3333, 1.0, 0.2192], ["N", 0.1667, 0.1667, 0.2192], ["N", 0.3333, 0.5, 0.2192], ["N", 0.5, 0.8333, 0.2192], ["N", 0.5, 0.3333, 0.2192], ["N", 0.6667, 0.6667, 0.2192], ["N", 0.8333, 1.0, 0.2192], ["N", 0.6667, 0.1667, 0.2192], ["N", 0.8333, 0.5, 0.2192], ["N", 0.0, 0.8333, 0.2192], ["N", 1.0, 0.3333, 0.2192], ["H", 0.3333, 1.0, 0.2394], ["H", 0.1667, 0.1667, 0.2394], ["H", 0.3333, 0.5, 0.2394], ["H", 0.5, 0.8333, 0.2394], ["H", 0.6667, 0.6667, 0.2394], ["H", 0.6667, 0.1667, 0.2394], ["H", 0.8333, 0.5, 0.2394], ["H", 0.0, 0.8333, 0.2394], ["H", 1.0, 0.3333, 0.2394], ["O", 0.4137, 0.1355, 0.7174], ["O", 0.1146, 0.3447, 0.7222], ["P", 0.3485, 0.7284, 0.8578], ["P", 0.5769, 0.8611, 0.7043], ["O", 0.1979, 0.291, 0.966], ["O", 0.5059, 0.1852, 0.63], ["O", 0.6027, 0.0127, 0.8799], ["O", 0.6591, 0.8678, 0.9654], ["O", 0.7431, 0.844, 0.5913], ["P", 0.0051, 0.6488, 0.9543], ["O", 0.7859, 0.9042, 0.6432], ["O", 0.3678, 0.2038, 0.8848], ["O", 0.1852, 0.1419, 0.9271], ["O", 0.6077, 0.5988, 0.6746], ["O", 0.1612, 0.9972, 0.8639], ["Si", 0.3296, 0.2648, 0.9113], ["O", 0.8769, 0.6561, 0.9635], ["O", 0.1611, 0.1854, 0.6371], ["O", 0.3936, 0.746, 0.8302], ["O", 0.9846, 0.7538, 0.787], ["P", 0.5283, 0.1746, 0.9462], ["O", 0.3348, 0.4947, 0.634], ["P", 0.0081, 0.8979, 0.7275], ["O", 0.6813, 0.5277, 0.921], ["O", 0.4306, 0.2148, 0.9335], ["O", 0.0042, 0.5273, 0.5936], ["O", 0.0071, 0.0359, 0.9645], ["O", 0.1424, 0.7905, 0.5919], ["O", 0.8584, 0.3398, 0.9211], ["O", 0.5423, 0.9503, 0.7191], ["O", 0.0722, 0.762, 0.8648], ["O", 0.3963, 0.6912, 0.8817], ["O", 0.1487, 0.6432, 0.7879], ["Si", 0.6933, 0.7871, 0.6202], ["O", 0.2968, 0.278, 0.7349], ["O", 0.7295, 0.6689, 0.6308], ["O", 0.4684, 0.0448, 0.9642], ["Si", 0.5063, 0.6276, 0.694], ["P", 0.1881, 0.6038, 0.7604], ["O", 0.0017, 0.6243, 0.9237], ["P", 0.2266, 0.9082, 0.8511], ["O", 0.3176, 0.1518, 0.5964], ["Si", 0.9765, 0.4866, 0.9068], ["O", 0.0405, 0.0284, 0.5938], ["O", 0.3795, 0.4852, 0.7028], ["O", 0.0179, 0.2414, 0.9245], ["P", 0.0863, 0.2458, 0.6538], ["O", 0.8301, 0.1728, 0.5953], ["P", 0.6111, 0.0178, 0.9084], ["O", 0.6053, 0.7453, 0.7171], ["O", 0.2217, 0.3168, 0.8942], ["O", 0.5636, 0.6731, 0.9289], ["P", 0.0393, 0.6155, 0.8565], ["O", 0.0387, 0.4907, 0.7475], ["O", 0.3829, 0.6918, 0.9628], ["P", 0.873, 0.2161, 0.9328], ["P", 0.0038, 0.634, 0.6653], ["P", 0.8029, 0.0192, 0.6619], ["O", 0.011, 0.2962, 0.6347], ["P", 0.382, 0.0642, 0.6146], ["O", 0.167, 0.3454, 0.6751], ["P", 0.5652, 0.5332, 0.9335], ["O", 0.8533, 0.2056, 0.9624], ["O", 0.6303, 0.4306, 0.6457], ["O", 0.589, 0.1379, 0.921], ["O", 0.9318, 0.51, 0.8768], ["O", 0.4531, 0.0187, 0.5937], ["P", 0.8939, 0.7323, 0.7614], ["P", 0.2919, 0.1508, 0.72], ["P", 0.0722, 0.3627, 0.7508], ["O", 0.9786, 0.4915, 0.6674], ["O", 0.118, 0.4747, 0.9058], ["Si", 0.2396, 0.3311, 0.707], ["O", 0.757, 0.1096, 0.6468], ["O", 0.0057, 0.5189, 0.9655], ["O", 0.9768, 0.5916, 0.828], ["O", 0.5302, 0.7358, 0.6244], ["O", 0.1621, 0.0112, 0.7335], ["Si", 0.8491, 0.2351, 0.6242], ["O", 0.7699, 0.0763, 0.9192], ["O", 0.1854, 0.8511, 0.8217], ["O", 0.8808, 0.6666, 0.5921], ["O", 0.754, 0.614, 0.7624], ["O", 0.1998, 0.3076, 0.5909], ["O", 0.2279, 0.183, 0.6941], ["O", 0.8396, 0.6206, 0.6706], ["O", 0.9733, 0.2367, 0.7645], ["O", 0.6447, 0.2971, 0.9618], ["O", 0.4181, 0.4242, 0.9221], ["Si", 0.6431, 0.333, 0.6224], ["O", 0.9608, 0.1111, 0.6683], ["P", 0.0906, 0.3245, 0.8957], ["O", 0.2512, 0.0934, 0.9709], ["O", 0.168, 0.6001, 0.856], ["P", 0.7068, 0.5813, 0.6559], ["O", 0.0047, 0.6719, 0.6329], ["O", 0.9933, 0.7487, 0.7361], ["O", 0.7866, 0.3352, 0.6286], ["O", 0.5525, 0.5098, 0.9643], ["O", 0.3622, 0.0673, 0.8431], ["P", 0.01, 0.6642, 0.6029], ["P", 0.2971, 0.1524, 0.8565], ["O", 0.7267, 0.9649, 0.6878], ["Si", 0.1728, 0.1666, 0.6047], ["O", 0.1376, 0.7842, 0.9624], ["P", 0.1589, 0.1417, 0.957], ["O", 0.2712, 0.968, 0.6319], ["O", 0.2886, 0.72, 0.7447], ["O", 0.9862, 0.2708, 0.8747], ["O", 0.6395, 0.3728, 0.5924], ["O", 0.2758, 0.2499, 0.841], ["O", 0.3184, 0.8592, 0.8659], ["O", 0.4955, 0.5475, 0.5935], ["O", 0.9461, 0.9074, 0.7028], ["O", 0.2161, 0.4759, 0.7662], ["P", 0.408, 0.5903, 0.612], ["O", 0.3236, 0.6361, 0.5941], ["Si", 0.076, 0.7106, 0.8053], ["Si", 0.5273, 0.7745, 0.9463], ["O", 0.4814, 0.7542, 0.6815], ["O", 0.5219, 0.8866, 0.9253], ["O", 0.9206, 0.8867, 0.7546], ["O", 0.1013, 0.7604, 0.6792]]}, "definitions": "The barrier for holes is the channel's valence edge less the insulator's, and that for electrons is the insulator's conduction edge less the channel's. By our own rule, the glass's valence edge passes over one filled level for every 20 anions, which in oxides usually puts it 0.2 to 0.7 eV under the highest, and with nitrogen can put it further. Its conduction edge passes over up to as many empty levels that are spread over fewer than ten atoms.", "run_times": ["r²SCAN and HSE06 on the channel's crystal (4 atoms): 11 s on 16 vCPUs (Intel Xeon).", "melt, quench and vibrations of the glass with PET-MAD, 6 runs (114 atoms): 2,326 to 2,442 s each on 4 vCPUs (AMD EPYC).", "r²SCAN relaxation of the glass in the DFT code, 5 runs (114 atoms): 423 to 877 s each on 16 vCPUs (AMD EPYC, Intel Xeon).", "levels of the glass in the DFT code, once with HSE06 and twice with dielectric-dependent PBE0, 5 runs (114 atoms): 280 to 1,039 s each on 16 vCPUs (AMD EPYC, Intel Xeon).", "r²SCAN relaxation of the glass in the DFT code, with no result: 3,830 s on 16 vCPUs (AMD EPYC).", "melt and quench of the insulator on the channel with PET-MAD, 10 runs (291 atoms): 1,271 to 1,742 s each on 16 vCPUs (AMD EPYC).", "r²SCAN relaxation of the stack in the DFT code, 10 runs (381 atoms): 767 to 1,424 s each on 16 vCPUs (Intel Xeon)."]}